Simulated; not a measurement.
{"formula": "TaNbVRu", "space_group": "F-43m", "property": "optical response and colour of a metal", "method": {"name": "r²SCAN", "program": "dft", "known_error": "In our tests on 21 metals, its reflectance near 633 nm missed the measured one by 4 percentage points in the median, but by 19 to 28 in copper, TiN and AuAl₂, and in an earlier test by 38 in VN."}, "notes": ["The spectrum is that of independent particles, without local fields or spin–orbit coupling. The free electrons' damping isn't calculated, but taken as 0.1 eV. The transitions between bands are smeared by 0.1 eV, and their lifetimes, which would smooth peaks and dips, are left out.", "A reflectance is a flat surface's at normal incidence, and the colour is that of its mirror reflection in daylight. They and ε are means over polarisations. The film is free-standing and has that mean ε, and the sunlight is AM1.5G. The sphere is far smaller than the wavelength, and a value for a range is a mean over photon energy.", "These are the figures of the magnetic order that is given, and can change much with that order. The plasma energy and colour can be far off if the moments are false.", "The lowest plasmon is taken as the first energy at which ε₁ rises through zero with an ε₂ under 2, or under 5 if that zero is sharp. The strongest peak of energy loss can lie far higher. Over 8 eV ε₁ often grazes zero, so the plasmon can be many eV wide, and another zero could have counted. Its energy hasn't been tested against measurement.", "The remaining notes are on the crystal's structure and ground state.", "r²SCAN can give a metal moments that are too large, or that the real one lacks, and can choose the wrong order."], "structure": {"cell": {"a": 6.301}, "sites": [["Ta", "4a", 0, 0, 0], ["Nb", "4b", 0.5, 0.5, 0.5], ["V", "4c", 0.25, 0.25, 0.25], ["Ru", "4d", 0.75, 0.75, 0.75]], "relaxed_in": "r²SCAN", "starting_structure": "a calculated one from the Alexandria database"}, "values": {"unscreened_plasma_energy_of_free_electrons_eV": 5.06, "lowest_plasmon_eV": 10.88, "interband_onset_eV": null, "reflectance_percent": {"450 nm": 59, "550 nm": 64, "633 nm": 65, "650 nm": 63}, "permittivity_at_633_nm": {"ε1": 0.64, "ε2": 42}, "interband_ε2": {"0.5 eV": 57, "0.75 eV": 53, "1 eV": 55, "1.25 eV": 40, "1.5 eV": 41, "2 eV": 41, "3 eV": 22, "5 eV": 16}, "colour_CIELAB": {"L*": 84, "a*": -1, "b*": 4, "C*": 4}, "sunlight_absorbed_by_an_opaque_piece_percent": 36, "daylight_through_a_10_nm_film_percent": 12, "absorption_of_a_small_sphere_in_water_um2_per_um3": {"400 to 700 nm": 9.6, "700 to 1350 nm": 3.3}, "mean_interband_ε2_from_800_to_2500_nm": 48}, "ground_state": {"method": "r²SCAN", "program": "dft", "energy_above_hull_meV_per_atom": 39, "magnetic_order": "ferromagnetic"}, "notes_on_the_results": {"notes": ["The mean ε₁ first rises through zero at 0.78 eV, but with an ε₂ of 59 that is too damped to count as a plasmon. The lowest zero that is sharp, or has little loss, is the plasmon at 10.88 eV.", "Up to 8 eV, the mean ε₂ of the transitions between bands has a local peak of 18 at 4.6 eV. It is already over 1 at 0.3 eV, the lowest energy that is looked at, so no onset is given. A clear window, in which it stays under 1 just above the plasmon, is looked for only where the plasmon lies under 5 eV.", "The absorption of a small sphere of it in water has no strong, clear peak between 0.5 and 5 eV, but rises to 34 μm² per μm³ by 5 eV. The sphere's plasmon needs ε₁ near −3.5 and a small ε₂."]}, "run_times": {"this_property": ["r²SCAN single point with independent-particle optics (4 atoms, 3,456 k-points, 68 bands, k·p interpolation between the k-points, spin-polarised): 83 s on 4 vCPUs (AMD EPYC)."]}}